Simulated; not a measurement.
{"series": "on several surfaces: first SiCl₄ binds at X–H and loses Cl as HCl; and in this step H₂O replaces the grafted group's Cl with OH, releasing HCl", "what_changes": "the surface", "about": "These values are gathered from the members' own records, and the series may have further members that aren't given here. A pair of members is compared in the methods that have both. The methods disagree on it if two put it in opposite orders, each by more than any stated margin, and it's otherwise too close to tell if one is within that margin. Signs are counted likewise. A percentage is null where the mean size is within the margin. Agreement between methods doesn't show that they're right.", "quantities": [{"quantity": "the adsorption energy, in eV", "methods_and_checks": ["Plane-wave PAW DFT on slabs in VASP 6.6.1, with no zero-point terms. A learned potential proposed the structures, r²SCAN+rVV10 converged them, and any other method is a single point on those. This sort of step missed our check against measurements. Against 4 measured apparent activation energies, of silanes with silica's OH and of water with Al–CH₃, with zero-point terms added, r²SCAN+rVV10 was off by 0.27 eV on average (31% of their mean size), and too low in 2. On the same structures the error was 0.26 eV (30%) in HSE06-D3(BJ), 0.28 eV (33%) in rev-vdW-DF2, 0.48 eV (56%) in RPBE. Of 5 differences over 0.3 eV between those cases, r²SCAN+rVV10 had the right sign in 3, and was off by 0.45 eV (55%) on average. One reference was measured in supercritical CO₂, and one is our slope through two measured rates. No barrier of a metal precursor, or on a nitride, was checked. As a rough test of energies, one molecule's ligand exchanges in r²SCAN+rVV10 released this share of a whole cycle's measured heat, which includes the film's condensation: 72% for Al₂O₃. These checks, and any counts of repeated searches, are from calculations in our DFT code, another code. On our DFT code's structures for 81 cases, VASP's barriers and energies differed from that code's by a mean 0.016 eV in r²SCAN+rVV10 (1.4% of their mean size), by 0.009 eV or less in HSE06-D3(BJ) and RPBE (under 1%), and by 0.031 eV in rev-vdW-DF2 (3%). In the 38 quickest of 64 cases that were repeated whole, r²SCAN+rVV10's values differed by a median 0.013 eV (1%). But three of those searches ended with another path or site, and had values up to fourfold, or 1.5 eV, apart. RPBE has no dispersion term, so can put a state that dispersion binds, as it does a large adsorbed molecule, far too high. The methods' agreement is therefore also counted without it."], "members": [{"member": "hydroxylated monoclinic HfO₂(-111), with 2.3 terminal OH and 2.3 bridging OH per nm²", "note": "Its own record lists a doubt.", "r²SCAN+rVV10": -1.47, "HSE06-D3(BJ)": -1.36, "rev-vdW-DF2": -1.3, "RPBE": -0.74}, {"member": "hydroxylated α-Al₂O₃(0001), with 15.3 bridging OH per nm²", "note": "Its own record lists a doubt.", "r²SCAN+rVV10": -0.73, "HSE06-D3(BJ)": -0.66, "rev-vdW-DF2": -0.67, "RPBE": -0.24}], "agreement": {"margin": 0.03, "all methods but RPBE": {"on_each_member's_sign": {"agree": 2, "disagree": 0}, "on_each_pair's_order": {"agree": 1, "disagree": 0}}, "all methods": {"on_each_member's_sign": {"agree": 2, "disagree": 0}, "on_each_pair's_order": {"agree": 1, "disagree": 0}}, "HSE06-D3(BJ) against r²SCAN+rVV10": {"on_each_member's_sign": {"agree": 2, "disagree": 0}, "on_each_pair's_order": {"agree": 1, "disagree": 0}, "mean_difference": 0.09, "mean_absolute_difference_as_percent_of_the_mean_size": 8.2, "mean_absolute_difference_in_changes_between_members_as_percent_of_their_mean_size": 5.4}, "rev-vdW-DF2 against r²SCAN+rVV10": {"on_each_member's_sign": {"agree": 2, "disagree": 0}, "on_each_pair's_order": {"agree": 1, "disagree": 0}, "mean_difference": 0.115, "mean_absolute_difference_as_percent_of_the_mean_size": 10.5, "mean_absolute_difference_in_changes_between_members_as_percent_of_their_mean_size": 14.9}, "RPBE against r²SCAN+rVV10": {"on_each_member's_sign": {"agree": 2, "disagree": 0}, "on_each_pair's_order": {"agree": 1, "disagree": 0}, "mean_difference": 0.61, "mean_absolute_difference_as_percent_of_the_mean_size": 55.5, "mean_absolute_difference_in_changes_between_members_as_percent_of_their_mean_size": 32.4}}}, {"quantity": "the reaction energy, in eV", "methods_and_checks": ["Plane-wave PAW DFT on slabs in VASP 6.6.1, with no zero-point terms. A learned potential proposed the structures, r²SCAN+rVV10 converged them, and any other method is a single point on those. This sort of step missed our check against measurements. Against 4 measured apparent activation energies, of silanes with silica's OH and of water with Al–CH₃, with zero-point terms added, r²SCAN+rVV10 was off by 0.27 eV on average (31% of their mean size), and too low in 2. On the same structures the error was 0.26 eV (30%) in HSE06-D3(BJ), 0.28 eV (33%) in rev-vdW-DF2, 0.48 eV (56%) in RPBE. Of 5 differences over 0.3 eV between those cases, r²SCAN+rVV10 had the right sign in 3, and was off by 0.45 eV (55%) on average. One reference was measured in supercritical CO₂, and one is our slope through two measured rates. No barrier of a metal precursor, or on a nitride, was checked. As a rough test of energies, one molecule's ligand exchanges in r²SCAN+rVV10 released this share of a whole cycle's measured heat, which includes the film's condensation: 72% for Al₂O₃. These checks, and any counts of repeated searches, are from calculations in our DFT code, another code. On our DFT code's structures for 81 cases, VASP's barriers and energies differed from that code's by a mean 0.016 eV in r²SCAN+rVV10 (1.4% of their mean size), by 0.009 eV or less in HSE06-D3(BJ) and RPBE (under 1%), and by 0.031 eV in rev-vdW-DF2 (3%). In the 38 quickest of 64 cases that were repeated whole, r²SCAN+rVV10's values differed by a median 0.013 eV (1%). But three of those searches ended with another path or site, and had values up to fourfold, or 1.5 eV, apart. RPBE has no dispersion term, so can put a state that dispersion binds, as it does a large adsorbed molecule, far too high. The methods' agreement is therefore also counted without it."], "members": [{"member": "hydroxylated monoclinic HfO₂(-111), with 2.3 terminal OH and 2.3 bridging OH per nm²", "note": "Its own record lists a doubt.", "r²SCAN+rVV10": -0.74, "HSE06-D3(BJ)": -0.55, "rev-vdW-DF2": -0.62, "RPBE": -0.6}, {"member": "hydroxylated α-Al₂O₃(0001), with 15.3 bridging OH per nm²", "note": "Its own record lists a doubt.", "r²SCAN+rVV10": -0.43, "HSE06-D3(BJ)": -0.33, "rev-vdW-DF2": -0.35, "RPBE": -0.22}], "agreement": {"margin": 0.03, "all methods but RPBE": {"on_each_member's_sign": {"agree": 2, "disagree": 0}, "on_each_pair's_order": {"agree": 1, "disagree": 0}}, "all methods": {"on_each_member's_sign": {"agree": 2, "disagree": 0}, "on_each_pair's_order": {"agree": 1, "disagree": 0}}, "HSE06-D3(BJ) against r²SCAN+rVV10": {"on_each_member's_sign": {"agree": 2, "disagree": 0}, "on_each_pair's_order": {"agree": 1, "disagree": 0}, "mean_difference": 0.145, "mean_absolute_difference_as_percent_of_the_mean_size": 24.8, "mean_absolute_difference_in_changes_between_members_as_percent_of_their_mean_size": 29.0}, "rev-vdW-DF2 against r²SCAN+rVV10": {"on_each_member's_sign": {"agree": 2, "disagree": 0}, "on_each_pair's_order": {"agree": 1, "disagree": 0}, "mean_difference": 0.1, "mean_absolute_difference_as_percent_of_the_mean_size": 17.1, "mean_absolute_difference_in_changes_between_members_as_percent_of_their_mean_size": 12.9}, "RPBE against r²SCAN+rVV10": {"on_each_member's_sign": {"agree": 2, "disagree": 0}, "on_each_pair's_order": {"agree": 1, "disagree": 0}, "mean_difference": 0.175, "mean_absolute_difference_as_percent_of_the_mean_size": 29.9, "mean_absolute_difference_in_changes_between_members_as_percent_of_their_mean_size": 22.6}}}]}